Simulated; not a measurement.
{"formula": "Ni5ZnGa2", "space_group": "Cmmm", "property": "Bader charges", "method": {"name": "r²SCAN, with Bader's analysis of the density", "program": "our DFT code", "known_error": "In our tests on over 100 crystals, our DFT code's and VASP's mean charges of an element differed by 0.01 e in the median, and by about 0.3 e at most, in perchlorates, where our DFT code's match a calculation with all the electrons."}, "notes": ["Sites are numbered by element in the order of the structure's list, and are given only where an element's atoms differ by 0.05 e or more.", "A Bader charge is not an oxidation state: in a salt it's usually smaller, and in an alloy it also counts how the atoms share the space.", "Our own script averages the atoms' charges, and gives any maximum of the density on a bond between two like atoms of a non-metal or metalloid to those atoms.", "Electrons between the atoms, as in an electride, count as an atom's unless the density has a maximum there."], "values": {"mean_charges_e": {"Ni": -0.21, "Zn": 0.23, "Ga": 0.4}, "charges_of_unlike_sites_e": {"Ni1": -0.16, "Ni2": -0.21, "Ni3": -0.22}, "mean_basin_volumes_Å3": {"Ni": 11.5, "Zn": 10.9, "Ga": 11.4}}, "structure": {"cell": {"a": 6.735, "b": 7.362, "c": 3.672}, "sites": [["Ni", "2a", 0, 0, 0], ["Ni", "4e", 0.25, 0.25, 0], ["Ni", "4h", 0.2644, 0, 0.5], ["Zn", "2b", 0.5, 0, 0], ["Ga", "4j", 0, 0.2287, 0.5]], "relaxed_in": "r²SCAN", "starting_structure": "a calculated one, made by putting other elements into a structure from the Materials Project or the Crystallography Open Database and relaxing it with the learned potential PET-OMat"}, "ground_state": {"method": "r²SCAN", "program": "our DFT code", "energy_above_hull_meV_per_atom": 0, "magnetic_order": "none"}, "run_times": {"this_property": ["Our DFT code, r²SCAN single point with Bader charges (8 atoms, 1,000 k-points): 46 s on 4 vCPUs (AMD EPYC)."]}}